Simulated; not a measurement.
{"formula": "BaPtGe", "space_group": "P2_13", "property": "phonon-limited electrical resistivity", "method": {"name": "Harmonic phonons and their coupling to the electrons by linear response in r²SCAN, without spin–orbit coupling, and then the Boltzmann equation, whose result our own script scales to the converged plasma energy", "program": "dft", "known_error": "In our tests it gave 0.35 to 1.6 times the measured resistivities of 37 compounds, and typically 0.85 times."}, "notes": ["The mesh of phonons stands for a supercell 12 Å wide. The electrons' smearing of 0.4 eV, with which the phonons were calculated, can hide a weak charge-density wave. For the sums over the Fermi surface, the phonons and their coupling were interpolated onto a much denser mesh.", "The wire is a square one along an edge of the cubic cell, whose walls scatter every electron diffusely. Wires in other directions may differ: in our two tests on cubic metals, they gave up to 7% more in NiAl, and about twice as much in ReO₃.", "Spin–orbit coupling is left out, which may matter with Pt.", "In our tests on 20 superconductors, λ in r²SCAN was typically 1.5 times the value inferred from experiment."], "caution": "Some of these results are doubtful; see the notes after them.", "structure": {"cell": {"a": 6.79}, "sites": [["Ba", "4a", 0.1123, 0.1123, 0.1123], ["Pt", "4a", 0.8411, 0.8411, 0.8411], ["Ge", "4a", 0.4072, 0.4072, 0.4072]], "relaxed_in": "r²SCAN", "starting_structure": "a measured one from the Crystallography Open Database"}, "values": {"resistivity_300K_microohm_cm": 36, "resistivity_rise_300K_percent_per_K": 0.35, "resistivity_77K_microohm_cm": 6.8, "resistivity_of_8nm_wire_along_best_of_three_axes_300K_microohm_cm": 81, "current_weighted_mean_free_path_300K_nm": 13, "drude_lifetime_300K_fs": 23, "electronic_thermal_conductivity_by_wiedemann_franz_300K_W_per_m_K": 20, "plasma_energy_eV": 2.4, "root_mean_square_fermi_speed_1e6_m_per_s": 0.54, "states_of_both_spins_at_fermi_level_per_eV_per_atom": 0.21, "electron_phonon_coupling_lambda": 0.19, "transport_electron_phonon_coupling": 0.18, "phonon_energy_below_which_half_of_the_transport_coupling_lies_meV": 12, "phonon_energy_below_which_half_of_the_resistivity_at_77K_lies_meV": 9.7}, "ground_state": {"method": "r²SCAN", "program": "dft", "energy_above_hull_meV_per_atom": 0, "magnetic_order": "none"}, "notes_on_the_results": {"notes": ["In μΩ cm, the resistivity is 1207 times the transport coupling, λ_tr, over the square of the plasma energy in eV, times 0.97 for how fully 300 K excites the phonons, and times 1.00 for the rest: the current favours the states that scatter least, and the bands change within kT of the Fermi level. The rise with temperature and the value at 77 K are by Ziman's formula, which at 77 K lay 10 to 80% above the full Boltzmann equation in our tests.", "The mean free path isn't scaled to the converged plasma energy, and its convergence with the mesh for the Fermi surface wasn't checked. With an eighth of the points on the mesh for the Fermi surface, the resistivity comes out within 1%, and the wire's differs by under 1%. The full mesh's density of states is within 3% of the converged one. The phonons' own mesh wasn't refined. At q = (0.5, 0, 0) and q = (0.5, 0.5, 0.5) in the reciprocal axes of the cell that is given, where a distortion would double the primitive cell, the phonons are merely interpolated, so an instability there could be missed."]}, "run_times": {"this_property": ["r²SCAN single point, 2 runs (12 atoms): 7 s (32 k-points) and 19 s (250 k-points) on 4 vCPUs (AMD EPYC).", "r²SCAN relaxation (12 atoms, 128 k-points, 3 steps): 9 s on 16 vCPUs (AMD EPYC).", "r²SCAN DFPT electron–phonon coupling with its ground state, Boltzmann resistivity and Eliashberg equations (12 atoms, 108 k-points, 4-point q-mesh, 2,048-point fine k- and q-mesh): 36 min on 60 vCPUs (Intel Xeon).", "Together these used 36 vCPU-hours."]}}